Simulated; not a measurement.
{"formula": "FeTaNb2Se10", "space_group": "Pm", "property": "relaxed structure and formation energy", "method": {"name": "r²SCAN+rVV10", "program": "dft", "known_error": "On layered crystals in our tests, it missed measured formation enthalpies by 0.08 eV per atom and volumes by 1.9% on average. Its competing phases and elements may have used any of our builds. Put on one zero, their energies agreed within 0.13 meV per atom in nine of ten, but about one magnetic run in fifty ended in another state."}, "notes": ["The values with spin–orbit coupling rest on a further run, with no atom moved and the spins started along c. All the others leave it out.", "The hull is built from a list of measured and predicted phases of these elements, in the same method. Most of those were relaxed by a learned potential and then loosely by DFT, which in a few left the potential's cell as it was.", "In our tests the cohesive energies of 22 transition metals missed by 0.4 eV per atom on average, and a compound carries its elements' errors in proportion.", "The states at the Fermi level are averaged over about 0.1 eV.", "A label such as Nb1 counts that element's sites, in the structure's order.", "Our list of phases has no other structure of this formula, so none was compared.", "Without a U, r²SCAN+rVV10 can turn an insulating sulfide or selenide with moments into a metal, as r²SCAN did GaV₄S₈ in our tests, though most such metals had no gap in HSE06 either.", "r²SCAN+rVV10 can give a metal moments that are too large, or that the real one lacks, and can choose the wrong order."], "caution": "Some of these results are doubtful; see the notes after them.", "values": {"formation_energy_eV_per_atom": -0.72, "energy_above_hull_meV_per_atom": 15, "cohesive_energy_eV_per_atom": 4.57, "band_gap_eV": 0.0, "states_at_fermi_level_per_eV_per_atom": 0.29, "unenhanced_sommerfeld_coefficient_mJ_per_K2_per_mol_of_atoms": 0.68, "density_g_per_cm3": 6.51, "volume_Å3_per_atom": 22.09, "magnetic_order": "ferromagnetic", "kind_of_order_is_decided_in_this_method": false, "net_moment_μB_per_formula_unit": 2.42, "formation_energy_with_spin_orbit_eV_per_atom": -0.719, "band_gap_with_spin_orbit_eV": 0.0, "states_at_fermi_level_with_spin_orbit_per_eV_per_atom": 0.29, "dimensions_of_bonding": 2, "is_polar": true, "nearest_neighbours_Å": {"Se–Se": 2.34, "Ta–Se": 2.46, "Fe–Se": 2.47, "Nb–Se": 2.63}, "neighbours": {"Fe": "6 Se (2 at 2.47, 3 at 2.52 and 1 at 2.86 Å) and 2 Ta at 2.91 Å [FeSe₆ octahedron, uneven bonds, angles 76 to 109°]", "Ta": "6 Se at 2.46 to 2.77 Å and 2 Fe at 2.91 Å [TaSe₆ octahedron, uneven bonds, angles 76 to 109°]", "Nb1 and Nb2": "8 Se at 2.63 to 2.76 Å", "Se1": "3 Nb (2 at 2.63 and 1 at 2.73 Å) and 1 Fe at 2.86 Å", "Se2": "2 Ta at 2.64 Å and 1 Nb at 2.74 Å", "Se3, Se4, Se8 and Se9": "1 Se at 2.34 to 2.36 Å and 2 Nb at 2.65 to 2.67 Å", "Se5": "1 Fe at 2.52 Å and 2 Ta at 2.54 Å", "Se6": "3 Nb (2 at 2.63 and 1 at 2.75 Å) and 1 Ta at 2.77 Å", "Se7": "1 Ta at 2.46 Å and 2 Fe at 2.47 Å", "Se10": "2 Fe at 2.52 Å and 1 Nb at 2.76 Å"}, "shortest_distances_of_other_pairs_Å": {"Fe–Fe": 3.5, "Ta–Ta": 3.5, "Nb–Nb": 3.5}, "lowest_mixture_of_other_formulas": [{"formula": "NbSe3", "space_group": "P2_1/m", "share_of_atoms": 0.5, "formation_energy_eV_per_atom": -0.801, "structure_is_from": "the Materials Project"}, {"formula": "TaSe3", "space_group": "P2_1/m", "share_of_atoms": 0.286, "formation_energy_eV_per_atom": -0.762, "structure_is_from": "the Materials Project"}, {"formula": "Fe4Se5", "space_group": "P4/n", "share_of_atoms": 0.161, "formation_energy_eV_per_atom": -0.396, "structure_is_from": "our own calculations"}, {"formula": "NbSe2", "space_group": "P6_3/mmc", "share_of_atoms": 0.054, "formation_energy_eV_per_atom": -1.009, "structure_is_from": "the Materials Project"}], "energy_above_that_mixture_meV_per_atom": 15}, "structure": {"cell": {"a": 9.218, "b": 3.503, "c": 10.546, "beta": 114.74}, "sites": [["Fe", "1a", 0, 0, 0], ["Ta", "1b", 0.0906, 0.5, 0.8245], ["Nb", "1a", 0.2738, 0, 0.5553], ["Nb", "1b", 0.8328, 0.5, 0.279], ["Se", "1a", 0.048, 0, 0.2859], ["Se", "1a", 0.3046, 0, 0.8248], ["Se", "1a", 0.6013, 0, 0.1503], ["Se", "1a", 0.7081, 0, 0.3962], ["Se", "1a", 0.8706, 0, 0.7367], ["Se", "1b", 0.0586, 0.5, 0.5509], ["Se", "1b", 0.2084, 0.5, 0.0813], ["Se", "1b", 0.3902, 0.5, 0.4326], ["Se", "1b", 0.5096, 0.5, 0.6772], ["Se", "1b", 0.8074, 0.5, 1.0088]], "relaxed_in": "r²SCAN+rVV10", "before_relaxation": {"source": "a calculated one from the Materials Project", "space_group": "Pm", "cell": {"a": 9.692, "b": 3.541, "c": 10.174, "beta": 112.33}, "sites": [["Fe", "1a", 0, 0, 0], ["Ta", "1b", 0.0839, 0.5, 0.8147], ["Nb", "1a", 0.2583, 0, 0.524], ["Nb", "1b", 0.8285, 0.5, 0.2586], ["Se", "1a", 0.0291, 0, 0.2515], ["Se", "1a", 0.2849, 0, 0.8048], ["Se", "1a", 0.6058, 0, 0.1366], ["Se", "1a", 0.7141, 0, 0.3874], ["Se", "1a", 0.8785, 0, 0.7427], ["Se", "1b", 0.0544, 0.5, 0.5281], ["Se", "1b", 0.187, 0.5, 0.0732], ["Se", "1b", 0.3763, 0.5, 0.396], ["Se", "1b", 0.4796, 0.5, 0.6474], ["Se", "1b", 0.819, 0.5, 0.988]]}}, "notes_on_the_results": {"notes": ["DFT reaches this structure both by itself and after a learned potential has taken the relaxation's first steps. No distortion of lower symmetry was looked for, except any that an order of spins or orbitals brings, so the crystal may be unstable against one.", "Through its 6 Se, Fe shares edges with 2 Fe, 2 Ta and 2 Nb, and a corner with 1 Nb. Through its 6 Se, Ta shares edges with 2 Fe, 2 Ta and 2 Nb, and a corner with 1 Nb. Through its 8 Se, Nb1 shares faces with 2 Nb, edges with 2 Ta and 2 Nb, and a corner with 1 Fe. Through its 8 Se, Nb2 shares faces with 2 Nb, edges with 2 Fe and 2 Nb, and a corner with 1 Ta.", "The strongest bonds, judged by their lengths, form layers, and the shortest contact between those is Se–Se at 3.38 Å.", "The formation energy is relative to ferromagnetic bcc Fe, bcc Ta, bcc Nb and trigonal Se.", "The magnetic order is undecided, since the lowest states are too close to rank with confidence."]}, "run_times": {"relaxation_and_ground_state": ["r²SCAN+rVV10 single point, 13 runs: from 25 s (14 atoms, 144 k-points, light settings) to 3.3 min (14 atoms, 144 k-points, spin-polarised, light settings) on 4 vCPUs, summing to 27 min.", "r²SCAN+rVV10 single point (14 atoms, 36 k-points, spin-polarised): 16 s on 16 vCPUs (AMD EPYC).", "r²SCAN+rVV10 single point, 2 runs (56 atoms, spin-polarised, light settings): 7 s (36 k-points) and 7 s (48 k-points) on one H100 GPU.", "r²SCAN+rVV10 relaxation, 7 runs: from 21 s (14 atoms, 48 k-points, spin-polarised, 7 steps) to 2.3 min (28 atoms, 140 k-points, spin-polarised, 2 steps) on 16 vCPUs, summing to 7.3 min.", "r²SCAN+rVV10 relaxation, 3 runs (14 atoms, spin-polarised): from 6 s (280 k-points, 2 steps) to 10 s (120 k-points, 10 steps) on one H100 GPU, summing to 24 s.", "r²SCAN+rVV10 single point with band energies (14 atoms, 280 k-points, bands at 223 k-points, spin-polarised): 75 s on 16 vCPUs (AMD EPYC).", "r²SCAN+rVV10 single point with density of states (14 atoms, 70 k-points, 560-point k-mesh for the density of states, spin-polarised): 3.5 min on 4 vCPUs (Intel Xeon 6975P-C).", "r²SCAN+rVV10+SOC single point with density of states (14 atoms, 70 k-points, 560-point k-mesh for the density of states): 3.6 min on 16 vCPUs (Intel Xeon).", "Together these used 5.3 vCPU-hours and 38 s of an H100."]}}